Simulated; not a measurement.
{"material": "amorphous SiO₂/largely crystalline HfO₂ with an oxide layer of 75% Tb and 25% Y", "family": "dipole layers between amorphous silica and largely crystalline hafnia", "design": {"dopant": "Tb", "codopant": "Y", "share": 25}, "added_cations_1e14_per_cm2": {"Tb": 5.44, "Y": 1.81}, "method": "Learned potentials made this structure. NEP89 quenched the two films, and PET-MAD relaxed them, and then, with every mass set to 25 u, melted the middle of the stack at 5000 K, held it at 3200 K for 4.5 ps, cooled it to 1400 K in 9 ps and then to 100 K, and relaxed it. r²SCAN in our DFT code at 500 eV (PAW, Γ point, dipole correction) then relaxed it for up to 12 steps, towards 0.12 eV/Å. Atoms tagged 0 stayed where the potentials put them, and those tagged 2 moved as one body. The undoped stacks' and crystalline oxides' values were calculated beforehand in our DFT code, with the same PAW files. A threshold shift is the vacuum step of a blank, which is the same stack with a layer of HfO₂, less this stack's. The learned potential is poor for open 4f shells, so it melted Y in place of Tb, and only the DFT relaxation tells the two apart. There Tb is trivalent, with its 4f electrons held in the core, so their levels are left out of the gap.", "check_against_measurements": "This method missed its check: for six elements, differences between mean shifts were 0.32 V off, where 0.25 was allowed and predicting no change gives 0.44. That supports a large change's direction, and not its size. The other quantities are unchecked. No measured shift was compared for Tb. Measured with Y alone, in other stacks: −0.14 V for 0.1 nm of its oxide, and −0.22 V for 0.7 nm (Zheng et al., IEEE Transactions on Electron Devices, 2022).", "limits": "There is no silicon channel, gate metal or fixed charge, and the layer was put at the interface by hand. The potentials have no explicit long-range electrostatics. PET-MAD's energies favour large dipoles more than r²SCAN's do, so it probably exaggerates differences between layers. The slab's free faces can set its gap. The melt's height is fixed by an assumed volume for each oxide, which the added thickness mostly repeats.", "note": "This is one small glass. Its step scatters from glass to glass by 0.6 to 1.2 V, depending on the layer, so only the mean of many is a prediction. A state's shares are as our DFT code divides it among the atoms, and another division would give other shares.", "caution": "Some of these results are doubtful; see the notes after them.", "zero_of_the_shifts": "The blank only adds HfO₂ to HfO₂, which should shift nothing, yet its vacuum step lies 0.26 ± 0.05 V from that of the stack with no layer, for an unknown cause. So the zero of these shifts is unsure by about that much, and those from the blank were mostly more negative than the measured ones.", "threshold_shift_of_all_cells_V": {"mean": -0.45, "standard_error": 0.07, "cells": 126, "mean_from_the_stack_with_no_layer": -0.193}, "r2SCAN": {"vacuum_step_hafnia_less_silica_eV": -3.381, "slab_gap_eV": 2.757, "highest_filled_state_shares": {"O": 0.96, "Si": 0.02, "Hf": 0.0, "Tb": 0.02, "Y": 0.0}, "lowest_empty_state_shares": {"O": 0.4, "Si": 0.0, "Hf": 0.6, "Tb": 0.0, "Y": 0.0}, "threshold_shift_V": 1.704, "largest_force_left_eV_per_angstrom": 0.102, "dopants": {"Tb": {"effective_coordination_number": 5.39, "oxygen_bond_angstrom": 2.269, "share_of_its_oxygens_on_Si": 0.52, "share_of_its_oxygens_on_Hf": 0.52}, "Y": {"effective_coordination_number": 5.03, "oxygen_bond_angstrom": 2.295, "share_of_its_oxygens_on_Si": 0.6, "share_of_its_oxygens_on_Hf": 0.6}}, "Si_O_Si_bridges": 39, "oxygens_on_one_Si": 18, "O_O_bonds": 0}, "structure_from_the_learned_potentials": {"cell_angstrom": [10.5, 10.5, 29.0], "elements": "O O O O Si O O Si Si Si O O Si O O O O Si Si O O O O O Si Si O Si O O O O O Si Si Si O Si Si Si Si O O O O O O Si O O O O O O O O O O Si Si Si O O Si O O Si O O O Si O O O Hf O O Hf O O O Hf O O Hf O Hf Hf O O O O Hf Hf Hf O O O Hf Hf O O O O O O O Hf Hf Hf Hf O O Hf Hf O O O O Hf O O Hf Hf O Hf O Hf O O O Hf O O O O O O Hf O O O O O O O Tb Tb Y Y Tb Tb O O O Tb O O O O O O Tb O", "tags": "01001011111001110110111010011010100000000111001001101010000100000110111021211212122221222112111221122222221111111222111112112112121212122222121111111111111111111111", "positions_angstrom": [[6.782, 2.084, 7.352], [0.179, 7.082, 10.158], [2.41, 1.189, 8.15], [6.141, 0.869, 5.113], [1.226, 8.308, 10.72], [6.708, 7.78, 6.381], [2.015, 4.055, 15.504], [9.901, 0.271, 11.548], [0.892, 2.778, 11.812], [8.119, 9.233, 13.184], [0.24, 1.367, 12.361], [4.824, 8.987, 5.234], [7.979, 6.825, 6.799], [5.468, 0.778, 12.314], [4.878, 5.876, 9.851], [10.319, 3.93, 11.691], [10.348, 5.186, 8.034], [2.905, 1.987, 9.546], [9.556, 6.412, 9.03], [9.706, 1.882, 7.755], [1.595, 2.428, 10.394], [7.613, 7.006, 18.019], [8.42, 5.893, 10.048], [5.014, 4.557, 7.55], [5.167, 0.303, 10.8], [10.426, 5.354, 6.419], [1.465, 5.712, 5.967], [2.246, 2.71, 14.534], [1.893, 9.019, 9.411], [2.702, 5.34, 8.245], [1.967, 3.168, 12.998], [10.083, 3.88, 5.862], [8.489, 0.032, 12.314], [9.359, 0.531, 8.589], [7.016, 2.098, 5.74], [4.957, 0.007, 5.841], [5.346, 5.989, 5.291], [6.513, 0.741, 8.209], [1.21, 9.049, 7.873], [5.143, 7.518, 5.901], [9.977, 2.309, 6.208], [4.779, 6.932, 12.627], [3.669, 0.842, 10.399], [3.695, 9.136, 13.934], [9.336, 6.486, 5.924], [7.905, 10.429, 8.228], [2.07, 10.159, 16.769], [2.366, 6.455, 7.118], [0.948, 1.643, 5.874], [7.0, 9.532, 14.33], [6.122, 1.093, 9.718], [7.331, 5.355, 6.988], [0.112, 6.692, 13.448], [8.602, 1.874, 5.4], [3.792, 3.342, 9.389], [1.222, 7.476, 7.663], [6.362, 3.542, 5.339], [3.753, 7.246, 6.764], [2.174, 0.802, 6.554], [3.453, 7.7, 13.102], [5.979, 4.816, 6.269], [10.334, 9.829, 8.148], [5.356, 10.391, 7.438], [4.13, 4.898, 8.866], [1.809, 9.721, 6.525], [2.327, 7.849, 11.87], [7.812, 5.633, 14.958], [3.577, 0.885, 5.733], [9.532, 0.892, 10.123], [3.09, 6.744, 14.477], [10.213, 7.672, 14.584], [8.545, 7.534, 8.119], [7.562, 5.503, 22.061], [9.262, 4.039, 19.864], [2.31, 6.622, 22.358], [2.34, 1.639, 20.255], [0.812, 6.451, 18.027], [9.312, 1.37, 22.359], [1.982, 9.159, 19.451], [7.56, 8.029, 21.869], [5.624, 4.234, 19.737], [4.06, 4.038, 23.458], [4.052, 2.782, 21.874], [5.811, 7.994, 23.82], [2.31, 1.373, 22.359], [7.189, 9.648, 18.497], [5.813, 6.62, 22.352], [4.06, 9.287, 23.455], [2.313, 5.188, 23.887], [5.267, 9.716, 16.455], [1.361, 1.425, 14.951], [0.558, 8.028, 21.871], [7.724, 8.077, 19.732], [1.984, 4.809, 17.431], [4.091, 2.952, 19.808], [5.814, 5.186, 23.881], [0.559, 2.779, 21.876], [9.532, 9.191, 19.689], [0.306, 10.412, 15.698], [5.812, 1.371, 22.357], [9.312, 2.743, 23.829], [2.308, 7.995, 23.827], [5.811, 10.435, 23.884], [2.312, 10.437, 23.885], [4.06, 0.256, 22.065], [7.56, 2.779, 21.873], [5.8, 1.658, 20.171], [9.172, 0.268, 18.474], [7.439, 3.047, 19.788], [0.436, 2.83, 19.663], [3.898, 8.093, 19.706], [4.013, 1.793, 18.105], [6.352, 5.955, 15.69], [0.561, 9.284, 23.456], [7.562, 9.283, 23.454], [9.312, 10.433, 23.886], [2.353, 6.803, 20.283], [4.034, 7.346, 17.883], [5.797, 7.205, 20.077], [7.926, 2.654, 16.468], [9.289, 6.734, 20.14], [7.562, 0.254, 22.067], [0.616, 7.718, 19.706], [5.684, 0.56, 17.895], [9.31, 7.992, 23.824], [2.493, 0.389, 18.589], [2.398, 3.992, 19.237], [7.563, 4.037, 23.454], [7.572, 1.623, 18.275], [9.31, 5.186, 23.883], [0.553, 1.118, 18.468], [0.562, 4.035, 23.46], [0.289, 3.761, 17.807], [5.81, 2.746, 23.825], [4.35, 9.947, 19.061], [0.562, 0.252, 22.066], [0.563, 5.501, 22.067], [2.31, 2.746, 23.831], [9.313, 6.62, 22.354], [4.052, 8.031, 21.871], [9.248, 1.557, 20.216], [4.06, 5.505, 22.066], [7.418, 4.078, 17.949], [9.544, 9.17, 14.193], [8.821, 6.987, 15.367], [3.88, 2.538, 14.608], [9.263, 5.379, 18.091], [5.702, 5.729, 18.019], [3.209, 8.4, 16.005], [4.25, 4.899, 14.801], [7.427, 8.625, 16.327], [5.112, 0.479, 14.299], [7.658, 5.286, 13.429], [7.932, 7.892, 12.346], [0.91, 8.321, 15.473], [9.318, 5.729, 12.018], [9.432, 9.413, 16.972], [8.606, 4.437, 15.749], [4.003, 4.854, 16.952], [0.224, 9.374, 11.445], [6.281, 1.688, 16.045], [5.39, 9.21, 10.636], [6.116, 7.265, 10.95], [9.363, 1.318, 16.352]]}, "structure_after_r2SCAN": {"cell_angstrom": [10.5, 10.5, 29.0], "elements": "O O O O Si O O Si Si Si O O Si O O O O Si Si O O O O O Si Si O Si O O O O O Si Si Si O Si Si Si Si O O O O O O Si O O O O O O O O O O Si Si Si O O Si O O Si O O O Si O O O Hf O O Hf O O O Hf O O Hf O Hf Hf O O O O Hf Hf Hf O O O Hf Hf O O O O O O O Hf Hf Hf Hf O O Hf Hf O O O O Hf O O Hf Hf O Hf O Hf O O O Hf O O O O O O Hf O O O O O O O Tb Tb Y Y Tb Tb O O O Tb O O O O O O Tb O", "tags": "01001011111001110110111010011010100000000111001001101010000100000110111021211212122221222112111221122222221111111222111112112112121212122222121111111111111111111111", "positions_angstrom": [[6.782, 2.084, 7.352], [0.129, 7.015, 10.108], [2.41, 1.189, 8.15], [6.141, 0.869, 5.113], [1.138, 8.228, 10.664], [6.708, 7.78, 6.381], [1.721, 3.902, 15.417], [9.832, 0.166, 11.515], [0.788, 2.65, 11.748], [7.982, 9.156, 13.103], [0.234, 1.209, 12.326], [4.824, 8.987, 5.234], [7.979, 6.825, 6.799], [5.427, 0.86, 12.302], [4.838, 5.878, 9.86], [10.133, 3.713, 11.647], [10.348, 5.186, 8.034], [2.884, 1.996, 9.528], [9.516, 6.377, 8.994], [9.706, 1.882, 7.755], [1.542, 2.397, 10.349], [7.372, 6.79, 17.872], [8.359, 5.822, 9.968], [5.014, 4.557, 7.55], [5.13, 0.336, 10.801], [10.426, 5.354, 6.419], [1.465, 5.712, 5.967], [2.038, 2.579, 14.466], [1.86, 9.002, 9.426], [2.702, 5.34, 8.245], [1.834, 3.091, 12.94], [10.083, 3.88, 5.862], [8.404, -0.04, 12.269], [9.359, 0.531, 8.589], [7.016, 2.098, 5.74], [4.957, 0.007, 5.841], [5.346, 5.989, 5.291], [6.513, 0.741, 8.209], [1.21, 9.049, 7.873], [5.143, 7.518, 5.901], [9.977, 2.309, 6.208], [4.666, 6.775, 12.621], [3.636, 0.859, 10.401], [3.524, 8.976, 13.849], [9.336, 6.486, 5.924], [7.905, 10.429, 8.228], [1.868, 9.98, 16.626], [2.366, 6.455, 7.118], [0.948, 1.643, 5.874], [6.83, 9.443, 14.216], [6.109, 1.077, 9.719], [7.331, 5.355, 6.988], [-0.034, 6.525, 13.366], [8.602, 1.874, 5.4], [3.772, 3.352, 9.412], [1.222, 7.476, 7.663], [6.362, 3.542, 5.339], [3.753, 7.246, 6.764], [2.174, 0.802, 6.554], [3.315, 7.546, 13.015], [5.979, 4.816, 6.269], [10.334, 9.829, 8.148], [5.356, 10.391, 7.438], [4.13, 4.898, 8.866], [1.809, 9.721, 6.525], [2.222, 7.712, 11.795], [7.597, 5.471, 14.83], [3.577, 0.885, 5.733], [9.491, 0.871, 10.13], [2.885, 6.58, 14.36], [10.024, 7.5, 14.484], [8.545, 7.534, 8.119], [7.286, 5.248, 21.892], [9.002, 3.786, 19.679], [2.034, 6.367, 22.189], [2.074, 1.404, 20.098], [0.553, 6.253, 17.869], [9.036, 1.115, 22.19], [1.716, 8.914, 19.297], [7.284, 7.774, 21.7], [5.371, 3.976, 19.597], [3.784, 3.783, 23.289], [3.776, 2.527, 21.706], [5.534, 7.74, 23.652], [2.034, 1.118, 22.19], [6.942, 9.426, 18.377], [5.536, 6.366, 22.184], [3.783, 9.032, 23.287], [2.037, 4.933, 23.718], [5.045, 9.467, 16.353], [1.17, 1.278, 14.87], [0.281, 7.773, 21.702], [7.462, 7.834, 19.568], [1.788, 4.642, 17.29], [3.832, 2.709, 19.641], [5.537, 4.931, 23.712], [0.282, 2.524, 21.708], [9.268, 8.94, 19.535], [0.097, 10.248, 15.569], [5.535, 1.116, 22.188], [9.035, 2.488, 23.66], [2.032, 7.74, 23.658], [5.534, 10.18, 23.715], [2.035, 10.182, 23.716], [3.784, 0.001, 21.896], [7.284, 2.524, 21.704], [5.546, 1.39, 20.004], [8.916, 0.029, 18.337], [7.188, 2.804, 19.616], [0.199, 2.599, 19.475], [3.616, 7.844, 19.544], [3.762, 1.546, 17.958], [6.141, 5.826, 15.553], [0.284, 9.029, 23.287], [7.285, 9.028, 23.285], [9.035, 10.178, 23.717], [2.07, 6.552, 20.129], [3.718, 7.076, 17.744], [5.525, 6.95, 19.916], [7.67, 2.424, 16.301], [9.024, 6.481, 19.986], [7.285, -0.001, 21.898], [0.343, 7.478, 19.535], [5.441, 0.329, 17.774], [9.034, 7.737, 23.655], [2.246, 0.143, 18.444], [2.176, 3.771, 19.096], [7.286, 3.782, 23.285], [7.341, 1.397, 18.106], [9.033, 4.931, 23.714], [0.297, 0.885, 18.307], [0.285, 3.78, 23.291], [0.096, 3.554, 17.67], [5.533, 2.491, 23.656], [4.09, 9.69, 18.918], [0.285, -0.003, 21.897], [0.286, 5.246, 21.898], [2.033, 2.491, 23.662], [9.036, 6.365, 22.185], [3.776, 7.776, 21.702], [8.986, 1.314, 20.07], [3.783, 5.25, 21.897], [7.143, 3.839, 17.795], [9.383, 9.02, 14.112], [8.624, 6.801, 15.244], [3.671, 2.428, 14.56], [9.017, 5.144, 17.892], [5.454, 5.491, 17.872], [2.984, 8.209, 15.886], [4.077, 4.764, 14.569], [7.169, 8.416, 16.171], [4.873, 0.348, 14.197], [7.443, 5.122, 13.307], [7.831, 7.794, 12.303], [0.703, 8.137, 15.404], [9.152, 5.531, 11.937], [9.191, 9.228, 16.83], [8.344, 4.255, 15.639], [3.795, 4.625, 16.756], [0.113, 9.256, 11.412], [6.022, 1.46, 15.934], [5.322, 9.233, 10.728], [6.039, 7.259, 10.939], [9.128, 1.132, 16.183]]}, "notes_on_the_results": {"known_limit": "Where our DFT code holds a lanthanide's 4f shell in the core, it uses pslibrary's PAW files with an added f projector. That projector was set by agreement with VASP, so a repeat in VASP isn't wholly independent. "}, "run_times": ["melt and quench of 2 cells with the learned potential PET-MAD, 64 runs (164 atoms): 2,499 to 4,549 s each on 4 vCPUs (AMD EPYC, Intel Xeon).", "r²SCAN relaxation in our DFT code, 127 runs (164 atoms): 147 to 1,082 s each on 16 vCPUs (AMD EPYC, Intel Xeon).", "HSE06 single point in our DFT code, 4 runs (164 atoms): 562 to 1,181 s each on 16 vCPUs (AMD EPYC, Intel Xeon)."]}